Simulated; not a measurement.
{"formula": "ZnO", "space_group": "P6_3mc", "property": "point defect", "of": {"defect": "interstitial H"}, "method": {"name": "r²SCAN supercell at one k-point, searched from several starting structures in PBEsol, relaxed in VASP, given its energies by single points in our DFT code, corrected for its size, and set against HSE06's band edges", "program": "VASP 6.6.1 for the supercells' structures, with our DFT code for their energies, our DFT code for the band edges and the permittivity, and pydefect 0.10.1 for the correction", "known_error": "Hydrogen's levels were 0.07 eV from measured ones on average in eight semiconductors; formation energies were 0.5 eV off for Schottky and Frenkel pairs, nearly all in halides, and a like calculation of neutral oxygen vacancies was 0.8 eV off. All those tests but the oxygen vacancies' had VASP's energies for the supercells, and not our DFT code's. The cells weren't relaxed again in our DFT code, which would usually change the energies only slightly."}, "notes": ["Charges from +1 to −1 were calculated, in a supercell of 108 atoms whose images lie 9.7 Å apart. There, at one mean-value k-point, away from Γ, VASP relaxed 13 defect structures with PBEsol, and then, with r²SCAN, the best at each charge that the defect held. A relaxation stops, often at its first step in the second functional, once it is predicted to gain under 4 meV more in the first or 8 meV in the second, and that gain is counted. One that runs out of steps may have up to 50 meV left. The size correction (after Kumagai and Oba) uses a static permittivity of 9.1 to 9.4 by axis.", "Only its likeliest places were calculated, so a lower one may have been missed. Only the nearest neighbours are listed, so longer bonds may be left out. HSE06 often makes so wide a gap too narrow, by a few tenths of an eV or, in the widest, by over 2 eV, so levels may lie further from one edge or both than is given, and one just inside the true gap may be missed. The edges' error also passes into the formation energies of charged states, and of those with a shallow or localised carrier.", "The remaining notes are on the crystal's structure and ground state.", "A crystal with this formula and space group has been made, but this one began from another, predicted structure, and needn't have the same arrangement of atoms.", "The gap of an oxide of Zn, Cd, In or tetravalent Sn in r²SCAN is often half the real one."], "caution": "Some of these results are doubtful; see the notes after them.", "structure": {"cell": {"a": 3.224, "c": 15.732}, "sites": [["Zn", "2a", 0, 0, 0], ["Zn", "2b", "1/3", "2/3", 0.1665], ["Zn", "2b", "1/3", "2/3", 0.8333], ["O", "2a", 0, 0, 0.1252], ["O", "2b", "1/3", "2/3", 0.292], ["O", "2b", "1/3", "2/3", 0.9588]], "relaxed_in": "r²SCAN", "starting_structure": "a calculated one from the Open Quantum Materials Database"}, "values": {"host_band_gap_eV": 2.44, "stable_charges": [1, 0], "transition_levels": [{"charges": "+1/0", "above_valence_band_eV": 2.41, "below_conduction_band_eV": 0.03, "kind": "shallow donor"}], "formation_energy_with_fermi_level_at_valence_band_top_eV": {"+1": -0.76, "0": 1.65}, "formation_energy_with_fermi_level_in_mid_gap_eV": 0.46, "growth_for_these_energies": {"favours_the_defect": "most", "chemical_potentials_from_elements_at_0_K_eV": {"H": -0.71}, "in_equilibrium_with": ["H₂ gas at 1000 K and 1 bar"]}}, "ground_state": {"method": "r²SCAN", "program": "our DFT code", "energy_above_hull_meV_per_atom": 6, "magnetic_order": "none"}, "notes_on_the_results": {"notes": ["Aligned by the mean electrostatic potential, HSE06's valence-band top lies 0.91 eV below r²SCAN's, and its conduction-band bottom 0.37 eV above r²SCAN's, whose gap is 1.16 eV with the supercell's settings. Unless it is said below, a deep level stays put while those edges move, so its depth changes by that edge's shift.", "The formation energies and levels are from single points in our DFT code with r²SCAN, at the same k-point, on the structures that VASP relaxed: the perfect cell's and the defect's at charges of +1, 0 and −1. The elements' energies are our DFT code's too, as the chemical potentials are. The structures, the spins, the orbitals that decide which states count and the band masses are VASP's. So are r²SCAN's own gap and band edges above.", "The level (+1/0) is shallow: no deeper state of its electron was found by a search that began in PBEsol, and a hydrogen-like model with a calculated band mass of 0.2 free-electron masses binds it by roughly 0.032 eV.", "At a charge of +1, it has 1 O at 0.98 Å.", "With the Fermi level at the valence-band top, the formation energy is 5.19 eV at a charge of −1. By these runs that charge is never stable, and in a larger cell the defect may not keep it.", "H₂ is taken as no richer than at 1000 K and 1 bar, and all else is at 0 K. Steam and hydrogen's other gaseous compounds are counted only as solids at 0 K, so in a crystal that hydrogen reduces easily the true formation energy is higher. With the Fermi level less than 0.76 eV above the valence-band top its energy is below zero, so it would form until it had pushed the Fermi level back.", "The remaining notes are on the crystal's structure and ground state.", "The crystal lies 6 meV per atom above another structure of this formula, a measured one (COD 2300450) in space group P6_3mc too but with its atoms arranged differently."]}, "run_times": {"this_property": ["Our DFT code, r²SCAN single point (12 atoms, 98 k-points): 8 s on 4 vCPUs (AMD EPYC).", "Our DFT code, HSE06 single point (12 atoms, 162 k-points): 40 s on 16 vCPUs (AMD EPYC).", "Our DFT code, r²SCAN single point with band energies (12 atoms, 162 k-points, bands at 4 k-points): 9 s on 4 vCPUs (AMD EPYC).", "Our DFT code, r²SCAN DFPT Γ-point phonons, permittivity and Born charges with their ground state (12 atoms, 200 k-points, 675-point k-mesh for the density and further k-points of its own for the field's response): 90 s on 16 vCPUs (AMD EPYC).", "pydefect, finite-size charge corrections, 13 runs: 2 to 4 s each on 4 vCPUs (AMD EPYC), summing to 38 s.", "Our DFT code, r²SCAN single point, 4 runs (1 k-point): from 60 s (108 atoms) to 2.1 min (109 atoms, charged cell) on 4 vCPUs (Intel Xeon), summing to 5.7 min.", "Its runs, timed or not, include those on the perfect crystal, and any on an element, but not those behind its hull of competing phases."]}}